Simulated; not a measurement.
{"formula": "SrMgSn(PO4)2", "space_group": "P-1", "property": "electronic permittivity and Born charges", "method": {"name": "HSE06 perturbation theory, with the ions held, on the structure from r²SCAN", "program": "dft", "known_error": "In our tests of HSE06 on 19 crystals without moments, the electronic permittivity was typically 2% from the measured one, and at worst 35% too low."}, "notes": ["The indices and the reflectance, at normal incidence, hold well below the gap and above the vibrations, and the polarisability is by Clausius and Mossotti's relation. A single permittivity is a mean over directions, and the single index and the reflectance follow from the mean electronic permittivity. The principal indices are listed lowest first, and the birefringence is their spread.", "Tensors have x along a and y in the plane of a and b, and a Born tensor is that of the atom at its site's listed position, with a row for each direction of the field. An element's sites are numbered in the structure's order.", "The structure's stability wasn't tested in HSE06.", "The values leave out spin–orbit coupling.", "The remaining notes are on the crystal's structure and ground state.", "The gap in r²SCAN is typically 20 to 30% too narrow, by our tests."], "caution": "Some of these results are doubtful; see the notes after them.", "structure": {"cell": {"a": 5.393, "b": 8.337, "c": 9.518, "alpha": 110.28, "beta": 106.14, "gamma": 92.78}, "sites": [["Sr", "2i", 0.1065, 0.2588, 0.5049], ["Mg", "2i", 0.3832, 0.6963, 0.8863], ["Sn", "2i", 0.0182, 0.8381, 0.1218], ["P", "2i", 0.1809, 0.5157, 0.2458], ["P", "2i", 0.4484, 0.9821, 0.7361], ["O", "2i", 0.0517, 0.6019, 0.8995], ["O", "2i", 0.1399, 0.7073, 0.2743], ["O", "2i", 0.1621, 0.4877, 0.3921], ["O", "2i", 0.2394, 0.0436, 0.6328], ["O", "2i", 0.312, 0.0631, 0.3198], ["O", "2i", 0.3126, 0.8277, 0.7532], ["O", "2i", 0.4417, 0.4887, 0.2128], ["O", "2i", 0.4144, 0.8671, 0.0988]], "relaxed_in": "r²SCAN", "starting_structure": "a calculated one from the Alexandria database"}, "values": {"electronic_permittivity": 2.82, "refractive_index": 1.68, "principal_refractive_indices": [1.66, 1.67, 1.705], "birefringence": 0.045, "reflectance_below_the_gap": 0.064, "electronic_polarisability_Å3_per_formula_unit": 17.1, "electronic_permittivity_tensor": [[2.9, 0.04, 0], [0.04, 2.8, 0.01], [0, 0.01, 2.76]], "born_charges_e": [{"site": "Sr", "mean": 2.65, "tensor": [[2.41, -0.09, -0.06], [-0.05, 2.66, 0.07], [-0.22, -0.08, 2.88]]}, {"site": "Mg", "mean": 2.13, "tensor": [[2.42, 0, -0.12], [0.04, 2.01, 0.01], [0.02, 0.14, 1.96]]}, {"site": "Sn", "mean": 2.75, "tensor": [[2.94, -0.03, -0.12], [-0.15, 2.62, 0.15], [-0.02, 0.33, 2.71]]}, {"site": "P1", "mean": 3.5, "tensor": [[3.08, 0.03, -0.24], [-0.06, 3.97, 0.57], [0.18, -0.21, 3.44]]}, {"site": "P2", "mean": 3.18, "tensor": [[4.09, 0.01, 0.56], [0.33, 2.85, -0.08], [0.44, -0.11, 2.61]]}, {"site": "O1", "mean": -1.82, "tensor": [[-1.54, -0.11, -0.08], [-0.16, -1.59, -0.94], [-0.21, -0.73, -2.33]]}, {"site": "O2", "mean": -1.91, "tensor": [[-1.04, 0.27, 0.13], [0.6, -3.24, 0.48], [-0.05, 0.51, -1.45]]}, {"site": "O3", "mean": -1.77, "tensor": [[-1.28, -0.12, 0.37], [-0.18, -1.95, 0.39], [0.42, 0.59, -2.07]]}, {"site": "O4", "mean": -1.7, "tensor": [[-1.88, 0.44, -0.31], [0.22, -1.52, 0.31], [-0.26, 0.43, -1.69]]}, {"site": "O5", "mean": -1.79, "tensor": [[-2.56, 0.04, 0.06], [-0.25, -1.16, -0.47], [-0.15, -0.44, -1.64]]}, {"site": "O6", "mean": -1.68, "tensor": [[-1.59, -0.38, -0.1], [-0.34, -2.15, 0.25], [-0.15, 0.22, -1.29]]}, {"site": "O7", "mean": -1.68, "tensor": [[-2.35, 0.14, 0.17], [0.34, -1.38, -0.32], [0.11, -0.18, -1.31]]}, {"site": "O8", "mean": -1.88, "tensor": [[-2.7, -0.19, -0.25], [-0.34, -1.11, -0.42], [-0.12, -0.45, -1.83]]}]}, "ground_state": {"method": "r²SCAN", "program": "dft", "energy_above_hull_meV_per_atom": 46, "magnetic_order": "none"}, "notes_on_the_results": {"notes": ["Those differ slightly, which adds to the error of any difference between the runs, and can by itself fail a check.", "The field's k-mesh was a little too coarse. So HSE06's response is corrected by two thirds of the change that r²SCAN shows from that mesh to a converged one, since HSE06's electronic permittivity changed by about that share in our tests. Uncorrected, the mean electronic permittivity is 2.81.", "The remaining notes are on the crystal's structure and ground state.", "The crystal's relaxation moved far from the starting structure."]}, "run_times": {"this_property": ["HSE06 single point (26 atoms, 12 k-points): 18 s on 16 vCPUs (Intel Xeon).", "HSE06 DFPT permittivity and Born charges with their ground state (26 atoms, 12 k-points): 15 min on 16 vCPUs (Intel Xeon).", "r²SCAN DFPT permittivity and Born charges with their ground state (26 atoms, 12 k-points): 1.7 min on 16 vCPUs (Intel Xeon).", "r²SCAN DFPT permittivity and Born charges with their ground state (26 atoms, 36 k-points, further k-points of its own for the field's response): 40 s on 16 vCPUs (Intel Xeon).", "Together these used 4.6 vCPU-hours."]}}